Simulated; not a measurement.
{"formula": "LaCrB4", "space_group": "Pbam", "property": "magnetocrystalline anisotropy and orbital moments", "method": {"name": "r²SCAN with spin–orbit coupling, in the projected form, by second variation, summed by tetrahedra, without the spins' canting", "program": "dft", "known_error": "On 20 ferromagnetic metals in our tests, given their measured structures and orders, it had the measured easy direction for 16 and the anisotropy constant within a factor of two for 10, but another order can reverse its sign. r²SCAN has no unique form for spins that can tilt. On 60 random magnets with small cells, in the DFT code but with smearing, older PAW data and coarser k-meshes, the spin–orbit part in its multicollinear form, which we trust less, differed from the projected form's by a median of 21%, and had the other sign for 6."}, "notes": ["The anisotropy is for 0 K, and includes the dipolar energy. We haven't tested the orbital moments against measurements.", "An element's sites are numbered as they come in the structure.", "The remaining notes are on the crystal's structure and ground state.", "r²SCAN puts the magnetic metals Cr, Fe and Co too low in energy beside many of their compounds, so one that has been made can seem unstable, most of all where that element is among its competing phases.", "r²SCAN can give a metal moments that are too large, or that the real one lacks, and can choose the wrong order."], "structure": {"cell": {"a": 6.135, "b": 11.88, "c": 3.624}, "sites": [["La", "4g", 0.121, 0.152, 0], ["Cr", "4g", 0.1234, 0.4184, 0], ["B", "4h", 0.0238, 0.6854, 0.5], ["B", "4h", 0.1102, 0.5445, 0.5], ["B", "4h", 0.1458, 0.9669, 0.5], ["B", "4h", 0.2274, 0.8196, 0.5]], "relaxed_in": "r²SCAN", "starting_structure": "a guess, made by putting other elements into another crystal's structure, and relaxing or resizing it with learned potentials"}, "values": {"anisotropy_constant_MJ_per_m3": 0.013, "anisotropy_energy_meV_per_magnetic_atom": 0.0055, "hard_axis": "c", "direction_is_clear_of_the_k_point_error": false, "orbital_moments_μB": {"spins along a": {"Cr": -0.021}, "spins along b": {"Cr": -0.021}}}, "ground_state": {"method": "r²SCAN", "program": "dft", "energy_above_hull_meV_per_atom": 39, "magnetic_order": "antiferromagnetic"}, "notes_on_the_results": {"notes": ["In the calculated order, spins are opposed in all of the Cr–Cr pairs at 2.46 Å. The real crystal's pattern can be another.", "Spin–orbit coupling is added to the collinear state by second variation. In r²SCAN the spin moments within atomic spheres are Cr ±1.89, B1 ±0.04, B3 ±0.04, B4 ±0.04 μB.", "The easiest direction comes out as a. Spins along b cost 0.0055 meV per magnetic atom more, and along c, the hardest, 0.3071. The barrier between the first two is K = 0.013 MJ/m³, to within about 0.026 from the k-points and how they are summed. K is too near its error, so which direction is easier isn't settled.", "In meV per magnetic atom, the energy along b less that along a is made of −0.0014 from spin–orbit coupling in second variation with smearing, +0.0018 from removing the smearing and +0.0051 from the dipolar fields between the atoms (without a sample's shape). Half the change in each element's spin–orbit energy is La +0.0000, Cr −0.0017, B +0.0000. That splits what two elements cause together equally between them, and would add up to the first part if second order were exact. The shares leave out what removing the smearing adds, so they are at best a rough guide to which element causes the anisotropy.", "Orbital moments are means over a site's atoms, projected on orthogonalised (Löwdin) atomic orbitals, in second variation, and positive where parallel to the atom's spin.", "The dipolar part is summed over the spin density of the run without spin–orbit coupling. It leaves out each atom's field on itself, taking an atom to be all the points that lie nearest to it. With touching spheres as the atoms, it would be +0.0053 meV per magnetic atom, in place of +0.0051.", "In its projected form, r²SCAN sees the spin density only along the direction that is being tested, so a tilt of the spins away from that direction has no exchange field. Symmetry lets the spins cant when they lie along some of these directions. The projected form leaves out the energy of that canting, which can exceed the whole anisotropy, and reverse its sign.", "The finest k-mesh has 1,296 points. The directions' energies are summed on it by tetrahedra, which have no smearing but converge more slowly with the k-mesh. The density, the spin and orbital moments and the elements' shares have a Gaussian smearing of 0.1 eV. The PAW data and the cutoff, of 528 eV, are the defaults of the DFT code."]}, "run_times": {"this_property": ["r²SCAN single point (24 atoms, 162 k-points, spin-polarised): 60 s on 8 vCPUs (Intel Xeon).", "NumPy and SciPy, dipolar sum over the spin density: 13 s on 8 vCPUs (Intel Xeon).", "r²SCAN single point with force-theorem magnetic anisotropy, continued from the converged state (24 atoms, 162 k-points, 1,296-point k-mesh for the non-self-consistent bands, spin-polarised): 9.3 min on 8 vCPUs (Intel Xeon).", "Together these used 85 vCPU-minutes."]}}